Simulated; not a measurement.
{"molecule": "MoCp2H", "what": "How bis(cyclopentadienyl)hydridomolybdenum ionises, takes up an electron and breaks into ions, in the gas", "formula": "C10H11Mo", "ligands": {"Cp": "cyclopentadienyl"}, "about": "Each species is calculated as one molecule in vacuum, in its lowest form found. Molecules are chosen to fill series, and some have never been made.", "series": ["The ions of MCp2H, in the gas", "The ions of MoHX2, in the gas", "The ions of MoCp2X, in the gas", "The ions of MoCpₙH, in the gas", "The ions of MoCp₃₋ₙHₙ, in the gas", "The ions of MoCp2Hₙ, in the gas", "Ions by the loss of Cp from MCp2H, in the gas", "Ions by the loss of X from MoHX2, in the gas", "Ions by the loss of Cp from MoCp2X, in the gas", "Ions by the loss of Cp from MoCp2Hₙ, in the gas", "Ions by the loss of H from MCp2H, in the gas", "Ions by the loss of H from MoHX2, in the gas", "Ions by the loss of X from MoCp2X, in the gas", "Ions by the loss of H from MoCpₙH, in the gas", "Ions by the loss of H from MoCp₃₋ₙHₙ, in the gas"], "method": {"program": "PySCF 2.15.1, with density fitting. Our own code converges most of its orbitals, by direct minimisation, moves the atoms, and does some of its sums in a faster order.", "structures": "Relaxed in ωB97X-D3(BJ) and def2-TZVP (def2-SVP on C and H past 12 atoms), with core potentials beyond Kr, and with diffuse s and p functions for an anion. Differences of its forces gave the harmonic vibrations. Hirshfeld's charges and spins rest on spherical, spin-restricted Hartree–Fock atoms in their ground configurations, with fractional fillings.", "search": "A neutral's shapes, conformers and spins were searched with the learned potential OrbMol-v2, and then with DFT. Each ion was relaxed in its likely spins, first in def2-SVP, from the neutral's structure, from forms that the potential proposed and, with up to 8 atoms, from stretched and bent ones. It's the lowest form that any start reached, even if its bonds changed. Other isomers weren't searched for, and may lie lower.", "energies": "Differences of single points on those structures, with all electrons and scalar relativity (X2C), in x2c-TZVPPall with diffuse s, p and d functions (on H, x2c-TZVPall with a diffuse s). Each electronic state is the lowest found in ωB97X-D3(BJ), and the other methods start from it. Open shells are unrestricted, and so is a singlet where that was found to lower it. The main method is ωB97M-V, whose VV10 term is added after convergence, and B2GP-PLYP is a double hybrid. Each species has the spin that is lowest in ωB97M-V, unless all three other functionals put another lower. PBE0, and r²SCAN more so, tend to spread a hole or an extra electron too widely, which makes such ions too stable. An anion counts only if it holds its electron, in ωB97M-V and at its own structure, since the energy of one that doesn't depends on the basis.", "shared_terms": "Every method's value includes the same spin–orbit shift, from two-component X2C with Boettger's screening, in a split-valence basis, with 30% exact and 70% non-collinear Slater exchange, whose spin part is scaled where a transition metal's spin would otherwise change. In tests that scaling itself lowered a state by up to 0.14 eV (2% of an ionisation energy), and which states had it isn't recorded. The shift can also miss much of a degenerate level's lowering, which matters most in small radicals of heavy metals. Adiabatic values and thresholds are for 0 K, with the same unscaled zero-point energies. Vertical ones have none. An affinity is positive where the anion lies below the neutral.", "neutrals_whose_search_was_refined_in_PBE0-D3(BJ)_in_dft": ["MoCp2H", "Cp", "MoCp2"]}, "checks_against_measurements": ["On 24 measured vertical ionisation energies of transition metals' compounds (d⁰ and d¹⁰ halides and oxides, metallocenes and two carbonyls), ωB97M-V is off by a mean of 0.22 eV (2.3%), which passes the limit of 5% that was set beforehand, as do its trends. It had no case like this one, so this counts as unchecked.", "On 23 measured adiabatic ionisation energies of transition metals' compounds (small oxides, carbonyls, Cp compounds and three monofluorides), ωB97M-V is off by a mean of 0.22 eV (2.9%), which passes the limit of 5% that was set beforehand, as do its trends. It had no case like this one, so this counts as unchecked.", "On 36 measured adiabatic electron affinities of transition metals' compounds (mostly oxides and carbonyls, with only two halides), ωB97M-V is off by a mean of 0.20 eV (9.8%), which passes the limit of 12% that was set beforehand, as do its trends. It had no case like this one, so this counts as unchecked.", "On 14 measured vertical detachment energies (two thirds of them of metal halides' closed-shell anions), ωB97M-V is off by a mean of 0.13 eV (2.7%), but that is too few to judge. It gave no value for 1 more. Its mean signed error is -2.0%, and its largest is 0.22 eV. Its differences between related molecules are 17% off, and 5 of the 5 that are clearly not zero have the right sign. The other methods' mean errors are PBE0-D3(BJ) 11.1% on 14, r²SCAN-D4 15.0% on 14, B2GP-PLYP-D3(BJ) 5.4% on 14, CCSD(T) 1.2% on 14.", "On 16 measured thresholds of dissociative ionisation (of halomethanes, three hydrides and three carbonyls), ωB97M-V is off by a mean of 0.25 eV (2.1%), which passes the limit of 3% that was set beforehand, as do its trends. It had no case like this one, so this counts as unchecked.", "Vertical affinities and the other thresholds have no check of their own."], "check_of_the_search": "120 of these molecules, of up to 25 atoms, were drawn at random and calculated again from other starts, with twice the search. Of 63 main-group ones, 59 kept their ionisation energies and adiabatic affinity within 0.05 eV (about 0.5% of an ionisation energy), and in 1 a value changed by over 0.2 eV or only one search found the ion. Of 57 with a transition metal, 54 kept their ionisation energies and adiabatic affinity within 0.05 eV (about 0.5% of an ionisation energy), and in none a value changed by over 0.2 eV or only one search found the ion.", "check_in_a_second_code": "Psi4 1.11 repeated ωB97M-V's single points for 56 small molecules drawn at random, from its own first guess and with no search for the electronic state. Of 99 adiabatic ionisation energies and affinities, 88 agree within 0.02 eV (about 0.2% of an ionisation energy, or 1% of an affinity), and 9 differ by over 0.1 eV. In 8 of those Psi4's total energies are the higher, as they would be if it stopped in a higher state. The median difference is 0.3 meV. ", "doubts": ["Some of these results are doubtful; see the notes after them."], "ionisation": {"vertical_ionisation_energy": {"eV": {"ωB97M-V": 6.17, "PBE0-D3(BJ)": 6.12, "r²SCAN-D4": 6.15, "B2GP-PLYP-D3(BJ)": 6.22}, "agreement": "They agree on its sign, and span 0.10 eV (2% of ωB97M-V's).", "of_which_eV": {"spin–orbit": 0.0}}, "adiabatic_ionisation_energy": {"eV": {"ωB97M-V": 6.02, "PBE0-D3(BJ)": 5.99, "r²SCAN-D4": 6.0, "B2GP-PLYP-D3(BJ)": 6.08}, "agreement": "They agree on its sign, and span 0.09 eV (1% of ωB97M-V's).", "of_which_eV": {"zero-point": 0.03, "spin–orbit": 0.0}}, "the_ion's_relaxation_from_the_neutral's_structure_in_ωB97M-V_eV": -0.18, "the_orbital_that_is_emptied_in_ωB97M-V": {"percent_on": {"Mo 4d": 77, "C 2p": 22}, "rms_radius_Å": 1.6, "without_that_electron_it_is_a": "triplet"}}, "attachment": {"vertical_electron_affinity": {"eV": {"ωB97M-V": 0.45, "PBE0-D3(BJ)": 0.42, "r²SCAN-D4": 0.45, "B2GP-PLYP-D3(BJ)": 0.64}, "agreement": "They agree on its sign, and span 0.22 eV (49% of ωB97M-V's).", "of_which_eV": {"spin–orbit": 0.0}}, "adiabatic_electron_affinity": {"eV": {"ωB97M-V": 0.58, "PBE0-D3(BJ)": 0.57, "r²SCAN-D4": 0.61, "B2GP-PLYP-D3(BJ)": 0.81}, "agreement": "They agree on its sign, and span 0.24 eV (41% of ωB97M-V's).", "of_which_eV": {"zero-point": 0.1, "spin–orbit": 0.0}}, "anion's_vertical_detachment_energy": {"eV": {"ωB97M-V": 0.63, "PBE0-D3(BJ)": 0.61, "r²SCAN-D4": 0.65, "B2GP-PLYP-D3(BJ)": 0.84}, "agreement": "They agree on its sign, and span 0.23 eV (37% of ωB97M-V's).", "of_which_eV": {"spin–orbit": 0.0}}, "the_ion's_relaxation_from_the_neutral's_structure_in_ωB97M-V_eV": -0.03, "the_extra_electron's_orbital_in_the_relaxed_anion_in_ωB97M-V": {"percent_on": {"Mo 4d": 77, "C 2p": 14, "Mo 5s": 4}, "rms_radius_Å": 1.6, "without_that_electron_it_is_a": "doublet"}}, "breaking": {"a_threshold_is": "The least energy that an electron has to bring, for two parts at rest in their lowest forms. An ion can appear later than that, since no barrier or rate of breaking is calculated, and attachment happens only at the molecule's resonances, which aren't calculated either. A negative threshold means that the step gives out energy. To break a bond into neutrals or an ion pair, an electron usually has to excite the molecule first, which can take several eV more than the energy given. Only the breaks that are listed were calculated, and another, such as one within a ligand or the loss of H2 or HX, may need less.", "breaks": [{"parts": [{"species": "MoCpH", "name": "(cyclopentadienyl)hydridomolybdenum", "spins": {"MoCpH": "triplet", "MoCpH⁺": "quartet", "MoCpH⁻": "sextet"}, "in_ωB97M-V_eV": {"adiabatic ionisation energy": 6.33, "adiabatic electron affinity": 0.84}}, {"species": "Cp", "name": "cyclopentadienyl radical", "spins": {"Cp": "doublet", "Cp⁺": "triplet", "Cp⁻": "singlet"}, "in_ωB97M-V_eV": {"adiabatic ionisation energy": 8.32, "adiabatic electron affinity": 1.78}}], "thresholds": [{"bond dissociation energy at 0 K": "MoCp2H → MoCpH + Cp", "eV": {"ωB97M-V": 4.93, "PBE0-D3(BJ)": 4.9, "r²SCAN-D4": 4.82, "B2GP-PLYP-D3(BJ)": 5.24}, "agreement": "They agree on its sign, and span 0.42 eV (9% of ωB97M-V's).", "of_which_eV": {"zero-point": -0.3, "spin–orbit": -0.01}}, {"dissociative ionisation": "e⁻ + MoCp2H → MoCpH⁺ + Cp + 2 e⁻", "eV": {"ωB97M-V": 11.26, "PBE0-D3(BJ)": 11.16, "r²SCAN-D4": 11.08, "B2GP-PLYP-D3(BJ)": 11.59}, "agreement": "They agree on its sign, and span 0.51 eV (5% of ωB97M-V's).", "of_which_eV": {"zero-point": -0.24, "spin–orbit": 0.0}, "dissociation_energy_of_MoCp2H⁺_into_these_in_ωB97M-V_eV": 5.23}, {"dissociative ionisation": "e⁻ + MoCp2H → MoCpH + Cp⁺ + 2 e⁻", "eV": {"ωB97M-V": 13.25, "PBE0-D3(BJ)": 13.14, "r²SCAN-D4": 13.01, "B2GP-PLYP-D3(BJ)": 13.42}, "agreement": "They agree on its sign, and span 0.41 eV (3% of ωB97M-V's).", "of_which_eV": {"zero-point": -0.22, "spin–orbit": -0.01}, "dissociation_energy_of_MoCp2H⁺_into_these_in_ωB97M-V_eV": 7.22}, {"dissociative attachment": "e⁻ + MoCp2H → MoCpH⁻ + Cp", "eV": {"ωB97M-V": 4.09, "PBE0-D3(BJ)": 4.02, "r²SCAN-D4": 3.81, "B2GP-PLYP-D3(BJ)": 4.51}, "agreement": "They agree on its sign, and span 0.70 eV (17% of ωB97M-V's).", "of_which_eV": {"zero-point": -0.35, "spin–orbit": 0.0}, "dissociation_energy_of_MoCp2H⁻_into_these_in_ωB97M-V_eV": 4.67}, {"dissociative attachment": "e⁻ + MoCp2H → MoCpH + Cp⁻", "eV": {"ωB97M-V": 3.15, "PBE0-D3(BJ)": 3.16, "r²SCAN-D4": 3.13, "B2GP-PLYP-D3(BJ)": 3.4}, "agreement": "They agree on its sign, and span 0.27 eV (9% of ωB97M-V's).", "of_which_eV": {"zero-point": -0.3, "spin–orbit": -0.01}, "dissociation_energy_of_MoCp2H⁻_into_these_in_ωB97M-V_eV": 3.73}, {"ion pair": "e⁻ + MoCp2H → MoCpH⁺ + Cp⁻ + e⁻", "eV": {"ωB97M-V": 9.47, "PBE0-D3(BJ)": 9.43, "r²SCAN-D4": 9.39, "B2GP-PLYP-D3(BJ)": 9.75}, "agreement": "They agree on its sign, and span 0.36 eV (4% of ωB97M-V's).", "of_which_eV": {"zero-point": -0.24, "spin–orbit": 0.0}}]}, {"parts": [{"species": "MoCp2", "name": "bis(cyclopentadienyl)molybdenum", "spins": {"MoCp2": "triplet", "MoCp2⁺": "quartet", "MoCp2⁻": "doublet"}, "in_ωB97M-V_eV": {"adiabatic ionisation energy": 5.86, "adiabatic electron affinity": 0.45}}, {"species": "H", "name": "hydrogen atom", "spins": {"H": "doublet", "H⁺": "singlet", "H⁻": "singlet"}, "in_ωB97M-V_eV": {"adiabatic ionisation energy": 13.45, "adiabatic electron affinity": 0.76}}], "thresholds": [{"bond dissociation energy at 0 K": "MoCp2H → MoCp2 + H", "eV": {"ωB97M-V": 2.61, "PBE0-D3(BJ)": 2.58, "r²SCAN-D4": 2.67, "B2GP-PLYP-D3(BJ)": 2.72}, "agreement": "They agree on its sign, and span 0.14 eV (5% of ωB97M-V's).", "of_which_eV": {"zero-point": -0.27, "spin–orbit": 0.0}}, {"dissociative ionisation": "e⁻ + MoCp2H → MoCp2⁺ + H + 2 e⁻", "eV": {"ωB97M-V": 8.48, "PBE0-D3(BJ)": 8.38, "r²SCAN-D4": 8.51, "B2GP-PLYP-D3(BJ)": 8.62}, "agreement": "They agree on its sign, and span 0.24 eV (3% of ωB97M-V's).", "of_which_eV": {"zero-point": -0.2, "spin–orbit": 0.0}, "dissociation_energy_of_MoCp2H⁺_into_these_in_ωB97M-V_eV": 2.45}, {"dissociative ionisation": "e⁻ + MoCp2H → MoCp2 + H⁺ + 2 e⁻", "eV": {"ωB97M-V": 16.07, "PBE0-D3(BJ)": 16.22, "r²SCAN-D4": 16.27, "B2GP-PLYP-D3(BJ)": 16.3}, "agreement": "They agree on its sign, and span 0.23 eV (1% of ωB97M-V's).", "of_which_eV": {"zero-point": -0.27, "spin–orbit": 0.0}, "dissociation_energy_of_MoCp2H⁺_into_these_in_ωB97M-V_eV": 10.04}, {"dissociative attachment": "e⁻ + MoCp2H → MoCp2⁻ + H", "eV": {"ωB97M-V": 2.16, "PBE0-D3(BJ)": 2.09, "r²SCAN-D4": 2.16, "B2GP-PLYP-D3(BJ)": 1.96}, "agreement": "They agree on its sign, and span 0.20 eV (9% of ωB97M-V's).", "of_which_eV": {"zero-point": -0.37, "spin–orbit": 0.0}, "dissociation_energy_of_MoCp2H⁻_into_these_in_ωB97M-V_eV": 2.75}, {"dissociative attachment": "e⁻ + MoCp2H → MoCp2 + H⁻", "eV": {"ωB97M-V": 1.85, "PBE0-D3(BJ)": 1.99, "r²SCAN-D4": 1.99, "B2GP-PLYP-D3(BJ)": 2.21}, "agreement": "They agree on its sign, and span 0.36 eV (19% of ωB97M-V's).", "of_which_eV": {"zero-point": -0.27, "spin–orbit": 0.0}, "dissociation_energy_of_MoCp2H⁻_into_these_in_ωB97M-V_eV": 2.44}, {"ion pair": "e⁻ + MoCp2H → MoCp2⁺ + H⁻ + e⁻", "eV": {"ωB97M-V": 7.71, "PBE0-D3(BJ)": 7.8, "r²SCAN-D4": 7.83, "B2GP-PLYP-D3(BJ)": 8.11}, "agreement": "They agree on its sign, and span 0.40 eV (5% of ωB97M-V's).", "of_which_eV": {"zero-point": -0.2, "spin–orbit": 0.0}}]}], "notes": ["In ωB97M-V the lowest dissociative ionisation here is e⁻ + MoCp2H → MoCp2⁺ + H + 2 e⁻, at 8.48 eV. It's the lowest in the other methods too.", "In ωB97M-V the lowest dissociative attachment here is e⁻ + MoCp2H → MoCp2 + H⁻, at 1.85 eV. Another is lower in B2GP-PLYP-D3(BJ)."]}, "structures": [{"species": "MoCp2H", "spin": "doublet", "⟨S²⟩_in_ωB97M-V": 0.75, "in_ωB97X-D3(BJ)": {"parts": [{"part": "Mo", "count": 1, "Hirshfeld_charge_e": 0.36, "Hirshfeld_spin": 0.84}, {"part": "Cp", "count": 2, "distances_Å": {"Mo–C": [2.225, 2.225, 2.304, 2.304, 2.344]}, "Hirshfeld_charge_e": -0.12, "Hirshfeld_spin": 0.08}, {"part": "H", "count": 1, "distances_Å": {"Mo–H": 1.679}, "Hirshfeld_charge_e": -0.12, "Hirshfeld_spin": -0.01}], "angles_degrees": {"Cp–Mo–Cp": [160], "Cp–Mo–H": [100]}, "zero_point_energy_eV": 4.851, "atoms_Å": "Mo 0.000 0.000 0.000; C 0.704 0.961 1.879; C 1.646 1.355 0.874; C 2.300 0.184 0.408; C 1.788 -0.940 1.109; C 0.792 -0.468 2.025; H 0.081 1.631 2.469; H 1.832 2.370 0.524; H 3.064 0.151 -0.367; H 2.104 -1.973 0.974; H 0.249 -1.075 2.748; C -2.044 -0.821 0.310; C -1.604 -1.360 -0.941; C -1.422 -0.277 -1.842; C -1.747 0.935 -1.176; C -2.134 0.608 0.164; H -2.323 -1.395 1.192; H -1.437 -2.412 -1.169; H -1.079 -0.361 -2.871; H -1.711 1.931 -1.614; H -2.494 1.310 0.915; H 0.876 -0.091 -1.429"}}, {"species": "MoCp2H⁺", "spin": "triplet", "⟨S²⟩_in_ωB97M-V": 2.01, "spins_relaxed": ["singlet", "triplet"], "electronic_energies_of_other_low_spins_over_this_one_eV": {"singlet": {"ωB97M-V": 0.32, "PBE0-D3(BJ)": 0.31, "r²SCAN-D4": 0.27, "B2GP-PLYP-D3(BJ)": 0.28, "note": "This is a mixture of spins (⟨S²⟩ is 1.00 in ωB97M-V), so the pure singlet's gap may differ much. It's probably about twice as large."}}, "starts_relaxed": {"by the learned potential": 52, "by DFT": 4}, "in_ωB97X-D3(BJ)": {"parts": [{"part": "Mo", "count": 1, "Hirshfeld_charge_e": 0.57, "Hirshfeld_spin": 1.69}, {"part": "Cp", "count": 2, "distances_Å": {"Mo–C": [2.303, 2.303, 2.308, 2.311, 2.311]}, "Hirshfeld_charge_e": 0.25, "Hirshfeld_spin": 0.15}, {"part": "H", "count": 1, "distances_Å": {"Mo–H": 1.674}, "Hirshfeld_charge_e": -0.07, "Hirshfeld_spin": 0.02}], "angles_degrees": {"Cp–Mo–Cp": [156], "Cp–Mo–H": [102]}, "zero_point_energy_eV": 4.883, "atoms_Å": "Mo 0.000 0.000 0.000; C 0.704 0.964 1.969; C 1.609 1.360 0.948; C 2.255 0.187 0.453; C 1.753 -0.933 1.182; C 0.793 -0.455 2.114; H 0.062 1.628 2.549; H 1.778 2.379 0.598; H 3.033 0.158 -0.309; H 2.052 -1.973 1.043; H 0.231 -1.062 2.824; C -2.126 -0.814 0.346; C -1.654 -1.352 -0.881; C -1.440 -0.267 -1.784; C -1.794 0.942 -1.112; C -2.212 0.605 0.204; H -2.389 -1.385 1.237; H -1.484 -2.408 -1.098; H -1.117 -0.352 -2.821; H -1.746 1.946 -1.535; H -2.552 1.305 0.967; H 0.874 -0.090 -1.425"}}, {"species": "MoCp2H⁻", "spin": "singlet", "spins_relaxed": ["singlet", "triplet"], "starts_relaxed": {"by the learned potential": 34, "by DFT": 3}, "in_ωB97X-D3(BJ)": {"parts": [{"part": "Mo", "count": 1, "Hirshfeld_charge_e": 0.26}, {"part": "Cp", "count": 2, "distances_Å": {"Mo–C": [2.222, 2.222, 2.292, 2.293, 2.293]}, "Hirshfeld_charge_e": -0.55}, {"part": "H", "count": 1, "distances_Å": {"Mo–H": 1.722}, "Hirshfeld_charge_e": -0.14}], "angles_degrees": {"Cp–Mo–Cp": [155], "Cp–Mo–H": [102, 103]}, "zero_point_energy_eV": 4.752, "atoms_Å": "Mo 0.000 0.000 0.000; C 1.562 -0.936 1.392; C 0.427 -0.458 2.132; C 0.346 0.972 1.968; C 1.431 1.394 1.125; C 2.149 0.210 0.772; H 1.940 -1.958 1.365; H -0.232 -1.071 2.748; H -0.387 1.631 2.434; H 1.693 2.419 0.863; H 3.016 0.184 0.113; C -2.058 -0.827 0.136; C -1.487 -1.387 -1.058; C -1.211 -0.285 -1.925; C -1.620 0.944 -1.320; C -2.139 0.603 -0.025; H -2.407 -1.397 0.998; H -1.357 -2.444 -1.285; H -0.744 -0.368 -2.906; H -1.602 1.933 -1.776; H -2.562 1.306 0.693; H 1.083 -0.093 -1.335"}}], "notes_on_the_results": {"doubts": ["The quintet of MoCpH lies too close to its triplet to be sure of its spin."]}, "run_times": ["ωB97X-D3(BJ) relaxations of a neutral species, with its vibrations, and its single points in four functionals and with spin–orbit coupling, and its ions at that structure, its Hartree–Fock orbitals and its dipole in small fields, in PySCF, 2 runs (21 to 22 atoms): 2,589 to 3,142 s each on 16 vCPUs (AMD EPYC, Intel Xeon).", "search over the ions' shapes, conformers and spins, with the learned potential OrbMol-v2, 4 runs (10 to 22 atoms): 28 to 265 s each on 4 vCPUs (AMD EPYC, Intel Xeon).", "ωB97X-D3(BJ) relaxations of a cation, with its vibrations, and its single points in four functionals and with spin–orbit coupling, in PySCF, 2 runs (21 to 22 atoms): 1,479 to 1,775 s each on 16 vCPUs (AMD EPYC, Intel Xeon).", "ωB97X-D3(BJ) relaxations of an anion, with its vibrations, and its single points in four functionals and with spin–orbit coupling, in PySCF, 2 runs (21 to 22 atoms): 2,040 to 2,529 s each on 16 vCPUs (AMD EPYC).", "search over shapes, conformers and spins, with the learned potential OrbMol-v2 (12 atoms): 75 s on 4 vCPUs (AMD EPYC).", "ωB97X-D3(BJ) relaxations of a neutral species, with its vibrations, and its single points in four functionals and with spin–orbit coupling, and its ions at that structure, its Hartree–Fock orbitals and its dipole in small fields, in PySCF (12 atoms): 1,597 s on 8 vCPUs (AMD EPYC).", "ωB97X-D3(BJ) relaxations of a cation, with its vibrations, and its single points in four functionals and with spin–orbit coupling, in PySCF (12 atoms): 1,095 s on 8 vCPUs (AMD EPYC).", "ωB97X-D3(BJ) relaxations of an anion, with its vibrations, and its single points in four functionals and with spin–orbit coupling, in PySCF (12 atoms): 1,997 s on 8 vCPUs (AMD EPYC).", "ωB97X-D3(BJ) relaxations of a neutral species, with its vibrations, and its single points in four functionals and with spin–orbit coupling, and its ions at that structure, its Hartree–Fock orbitals and its dipole in small fields, in PySCF, 2 runs (1 to 10 atoms): 6 to 519 s each on 4 vCPUs (AMD EPYC).", "ωB97X-D3(BJ) relaxations of a cation, with its vibrations, and its single points in four functionals and with spin–orbit coupling, in PySCF, 2 runs (1 to 10 atoms): 4 to 537 s each on 4 vCPUs (AMD EPYC).", "ωB97X-D3(BJ) relaxations of an anion, with its vibrations, and its single points in four functionals and with spin–orbit coupling, in PySCF, 2 runs (1 to 10 atoms): 4 to 441 s each on 4 vCPUs (AMD EPYC)."]}